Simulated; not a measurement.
{"formula": "ZnIn8Bi2", "space_group": "Immm", "property": "Bader charges", "method": {"name": "r²SCAN, with Bader's analysis of the density", "program": "our DFT code", "known_error": "In our tests on over 100 crystals, our DFT code's and VASP's mean charges of an element differed by 0.01 e in the median, and by about 0.3 e at most, in perchlorates, where our DFT code's match a calculation with all the electrons."}, "notes": ["Sites are numbered by element in the order of the structure's list, and are given only where an element's atoms differ by 0.05 e or more.", "A Bader charge is not an oxidation state: in a salt it's usually smaller, and in an alloy it also counts how the atoms share the space.", "Our own script averages the atoms' charges, and gives any maximum of the density on a bond between two like atoms of a non-metal or metalloid to those atoms.", "Electrons between the atoms, as in an electride, count as an atom's unless the density has a maximum there.", "The values leave out spin–orbit coupling."], "caution": "The crystal's structure or ground state is in some doubt; see the notes after the results.", "structure": {"cell": {"a": 4.418, "b": 8.311, "c": 16.443}, "sites": [["Zn", "2a", 0, 0, 0], ["In", "4h", 0, 0.1825, 0.5], ["In", "4j", 0.5, 0, 0.1147], ["In", "8l", 0, 0.2983, 0.1356], ["Bi", "4i", 0, 0, 0.258]], "relaxed_in": "r²SCAN", "starting_structure": "a calculated one from the Alexandria database"}, "values": {"mean_charges_e": {"Zn": -0.08, "In": 0.1, "Bi": -0.36}, "charges_of_unlike_sites_e": {"In1": 0.04, "In2": 0.08, "In3": 0.14}, "mean_basin_volumes_Å3": {"Zn": 19.6, "In": 26.7, "Bi": 34.5}}, "ground_state": {"method": "r²SCAN", "program": "our DFT code", "energy_above_hull_meV_per_atom": 75, "magnetic_order": "none"}, "notes_on_the_results": {"notes": ["The remaining notes are on the crystal's structure and ground state.", "The crystal's relaxation moved far from the starting structure."]}, "run_times": {"this_property": ["Our DFT code, r²SCAN single point with Bader charges (11 atoms, 288 k-points): 64 s on 4 vCPUs (Intel Xeon)."]}}